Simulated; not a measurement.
{"formula": "Ag2In2TeSe3", "space_group": "C2", "property": "point defect", "of": {"defect": "Ag on In's site"}, "method": {"name": "HSE06 supercell at one k-point, with the atoms held where r²SCAN+rVV10 left them after a search in PBEsol, and corrected for its size", "program": "VASP 6.6.1, with our DFT code for the band gap and the permittivities, and pydefect 0.10.1 for the correction"}, "notes": ["Each charge's spin was chosen at a k-point that splits degenerate levels, and in PBEsol unless another came close there, so a higher one may be the true one. Only the nearest neighbours are listed, so longer bonds may be left out.", "The remaining notes are on the crystal's structure and ground state.", "r²SCAN+rVV10 puts Cu's and Ag's filled d levels too high, so such a compound's gap is typically 0.6 to 1.1 eV too narrow, and can close."], "caution": "Some of these results are doubtful; see the notes after them.", "values": {"host_band_gap_eV": 0.93, "stable_charges": [0, -1, -2], "transition_levels": [{"charges": "0/-1", "above_valence_band_eV": null, "below_conduction_band_eV": null}, {"charges": "-1/-2", "above_valence_band_eV": null, "below_conduction_band_eV": null}]}, "structure": {"cell": {"a": 13.485, "b": 6.165, "c": 6.248, "beta": 116.81}, "sites": [["Ag", "4c", 0.1331, 0, 0.8679], ["In", "4c", 0.1272, 0.5196, 0.3848], ["Te", "2a", 0, 0.2526, 0], ["Se", "2b", 0, 0.7603, 0.5], ["Se", "4c", 0.2507, 0.2659, 0.7412]], "relaxed_in": "r²SCAN+rVV10", "starting_structure": "a calculated one from the Open Quantum Materials Database"}, "ground_state": {"method": "r²SCAN+rVV10", "program": "our DFT code", "energy_above_hull_meV_per_atom": 8, "magnetic_order": "none"}, "notes_on_the_results": {"notes": ["Charges from +4 to −4 were calculated, in a supercell of 48 atoms whose images lie 11.5 Å apart. There, at one mean-value k-point, away from Γ, VASP relaxed 28 defect structures with PBEsol, and then, with r²SCAN+rVV10, the best at each charge that the defect held. A relaxation stops, often at its first step in the second functional, once it is predicted to gain under 4 meV more in the first or 8 meV in the second, and that gain is counted. One that runs out of steps may have up to 50 meV left. The size correction (after Kumagai and Oba) uses a static permittivity of 10.2 to 10.9 by axis, from our DFT code's perturbation theory with r²SCAN. That functional gives this crystal a direct gap of only 0.44 eV, so the permittivity is a rough one, from a coarse k-mesh that avoids the points of high symmetry.", "VASP then ran HSE06 on four of the defect's structures and on the perfect cell, with the atoms held. Those are the states that were stable in r²SCAN or might become so, with any other spin that lay lowest in PBEsol but that neither of the two could hold, and the hybrid hasn't tested any other charge. The valence-band top is the perfect cell's highest level, moved by r²SCAN's step from its k-point to the true top, and the gap of 0.9 eV is HSE06's by our DFT code. These values leave out spin–orbit coupling, which narrows the ground state's gap by 0.08 eV.", "A carrier is widely spread in the hybrid. In so small a cell its exchange with itself and the size correction then make its level too deep, so that isn't settled. In our tests such acceptors came out 0.15 to 0.35 eV deeper than measured.", "As the Fermi level rises through the gap, the defect's charge goes from 0 to −1, then −2. (0/−1) isn't settled, and came out 0.31 eV above the valence-band top and 0.62 eV below the conduction-band bottom. (−1/−2) isn't settled, and came out 0.71 eV above the valence-band top and 0.22 eV below the conduction-band bottom. No positive state was found to be stable in the gap (though the crossing (+1/0) lies only 0.06 eV inside the valence band).", "Counting from the valence-band top, the study from r²SCAN+rVV10's energies, in the same gap, has (0/−1) at 0.20 eV; (−1/−2) at 0.57 eV. Not all of that study's levels are settled.", "At a charge of −2, it has 3 Se at 2.61 Å and 1 Te at 2.74 Å, where In had 3 Se at 2.61 Å and 1 Te at 2.78 Å. At a charge of −1, with one unpaired electron and 45% of the atoms' spin on one Te, one Se and one Ag, it has 3 Se at 2.60 Å and 1 Te at 2.73 Å, where In had 3 Se at 2.61 Å and 1 Te at 2.78 Å. At a charge of 0, with two unpaired electrons and 43% of the atoms' spin on one Te, two Se and one Ag, it has 3 Se at 2.59 Å and 1 Te at 2.74 Å, where In had 3 Se at 2.61 Å and 1 Te at 2.78 Å.", "At a charge of 0 a carrier has a wide orbital, which in so small a cell gains up to 0.09 eV too much by exchange with itself, so it may be bound that much less.", "Where Ag has a partly filled d or f shell, its levels are less sure, since its structures and spins come from semilocal functionals, and a hybrid too can misplace such a shell. That near the conduction-band bottom, and at so high a charge, (−1/−2) may not lie in the gap at all, given the error of the correction for the cell's size.", "In r²SCAN another spin lay about as low at a charge of 0. The hybrid may not have been run with that spin, so such a charge may be more stable than it seems here."], "on_the_method": {"known_error": "This sort of defect wasn't checked systematically, but donors' levels deeper than 0.1 eV were 0.3 eV from measured ones on average, and anion vacancies' 0.5 eV."}}, "run_times": {"this_property": ["Our DFT code, r²SCAN single point, 2 runs (8 atoms): 10 s (36 k-points) and 22 s (180 k-points) on 4 vCPUs (AMD EPYC).", "Our DFT code, r²SCAN single point with band energies (8 atoms, 96 k-points, bands at 180 k-points): 14 s on 16 vCPUs (AMD EPYC).", "Our DFT code, r²SCAN single point with band energies, 3 runs (8 atoms, 96 k-points): from 13 s (bands at 6 k-points) to 16 s (bands at 15 k-points) on 4 vCPUs (AMD EPYC), summing to 43 s.", "Our DFT code, HSE06 single point with band energies (8 atoms, 75 k-points, bands at 1 k-point): 2.5 min on 16 vCPUs (AMD EPYC).", "Our DFT code, HSE06 single point (8 atoms, 75 k-points): 1.9 min on 16 vCPUs (AMD EPYC).", "Our DFT code, r²SCAN single point with band energies (8 atoms, 75 k-points, bands at 4 k-points): 13 s on 4 vCPUs (AMD EPYC).", "Our DFT code, r²SCAN DFPT permittivity and Born charges with their ground state (8 atoms, 32 k-points): 1.9 min on 16 vCPUs (AMD EPYC).", "Our DFT code, r²SCAN DFPT Γ-point phonons with their ground state (8 atoms, 32 k-points): 12 min on 16 vCPUs (AMD EPYC).", "pydefect, finite-size charge corrections, 33 runs: 2 to 3 s each on 4 vCPUs, summing to 73 s.", "Its runs, timed or not, include those on the perfect crystal, and the semilocal search for the defect's structures."]}}